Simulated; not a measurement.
{"formula": "GaAl3", "space_group": "Pmmm", "property": "orbital make-up of the electronic states", "method": {"name": "r²SCAN, with Löwdin's projections of the states", "program": "our DFT code", "known_error": "In our tests on 61 crystals, our DFT code and VASP agreed within 0.05 eV on a centre and 1 point on a share nine times in ten, but another choice of orbitals often changes a share by 10 to 60% of itself, and typically moves a centre by 0.1 eV, or by 0.3 for an early metal's d and 0.7 for a metal's p."}, "notes": ["Our DFT code projects the states on free atoms' orbitals, made orthogonal by Löwdin's method, and our own script averages over energy, so counts and shares are approximate.", "A shell's centre is the mean energy of the middle 80% of its filled states, over all its element's atoms, and its marks are the means around their 10% and 90% points. Its count includes its share of the bonds, so a formally empty shell has one too.", "Energies are from the Fermi level, and states are counted down to −17 eV. A shell may have gaps between its marks, so its centre is a mean and needn't be a level. Weight in a distant band can pull a mark far out, and the centre too.", "Densities of states are of both spins, and are converged to about 5%, except beside narrow peaks and in dips. Those at the Fermi level are averaged over about 0.1 eV, so beside a steep edge they take in its tail.", "The rest of the states lies in shells that aren't named, such as most elements' outer s, or in no orbital, as between the atoms."], "structure": {"cell": {"a": 2.853, "b": 4.014, "c": 5.648}, "sites": [["Ga", "1a", 0, 0, 0], ["Al", "1c", 0, 0, 0.5], ["Al", "2t", 0.5, 0.5, 0.2524]], "relaxed_in": "r²SCAN", "starting_structure": "a calculated one from the Alexandria database"}, "values": {"filled_shells": {"Ga 4s": {"electrons_per_atom": 1.1, "centre_eV": -5.8, "lower_mark_eV": -10.6, "upper_mark_eV": -1.1}, "Ga 4p": {"electrons_per_atom": 2.1, "centre_eV": -4.5, "lower_mark_eV": -9.2, "upper_mark_eV": -0.9}, "Al 3p": {"electrons_per_atom": 2.0, "centre_eV": -4.67, "lower_mark_eV": -9.5, "upper_mark_eV": -0.9}}, "states_at_the_fermi_level_per_eV_per_atom": 0.38, "mean_states_per_eV_per_atom_in_ranges_from_the_fermi_level": {"−1.5 to 0 eV": 0.35, "−0.3 to 0 eV": 0.36, "0 to 0.3 eV": 0.38, "0 to 1.5 eV": 0.38}, "shares_at_the_fermi_level_percent": {"Al 3p": 46, "Ga 4p": 15, "Ga 4s": 8, "the rest": 31}, "states_at_the_fermi_level_per_eV_per_atom_of_its_element": {"Ga 4s": 0.13, "Ga 4p": 0.22, "Al 3p": 0.23}}, "ground_state": {"method": "r²SCAN", "program": "our DFT code", "energy_above_hull_meV_per_atom": 53, "magnetic_order": "none"}, "notes_on_the_results": {"notes": ["Within 1.5 eV of the Fermi level the density of states, per eV and atom and averaged over about 0.1 eV, is highest (0.39) at +0.50 eV. Within 1.5 eV of the Fermi level it is lowest (0.33) at −1.45 eV."]}, "run_times": {"this_property": ["Our DFT code, r²SCAN single point with density of states (4 atoms, 756 k-points, 4,416-point k-mesh for the density of states): 18 s on 4 vCPUs (AMD EPYC)."]}}